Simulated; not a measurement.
{"formula": "YCo2SnC", "space_group": "Cmcm", "property": "relaxed structure and formation energy", "method": {"name": "r²SCAN", "program": "dft", "known_error": "On alloys and other crystals with few anions or none in our tests, it missed measured formation enthalpies by 0.05 eV per atom and volumes by 1.5% on average. Its competing phases and elements may have used any of our builds. Put on one zero, their energies agreed within 0.13 meV per atom in nine of ten, but about one magnetic run in fifty ended in another state."}, "notes": ["A learned potential took the relaxation's first steps, and DFT finished it. No distortion of lower symmetry was looked for, except any that an order of spins or orbitals brings, so the crystal may be unstable against one.", "The values with spin–orbit coupling rest on a further run, with no atom moved. All the others leave it out.", "The hull is built from a list of measured and predicted phases of these elements, in the same method. Most of those were relaxed by a learned potential and then loosely by DFT, which in a few left the potential's cell as it was.", "In our tests the cohesive energies of 22 transition metals missed by 0.4 eV per atom on average, and a compound carries its elements' errors in proportion.", "The states at the Fermi level are averaged over about 0.1 eV.", "Our list of phases has no other structure of this formula, so none was compared.", "r²SCAN puts the magnetic metals Cr, Fe and Co too low in energy beside many of their compounds, so one that has been made can seem unstable, most of all where that element is among its competing phases. In our tests, the formation energies of CoSb, Co₂P, Zr₂Co, HfCo₂, FeGe, FeSi and Cr₃Si lay about 0.1 to 0.2 eV per atom above measured ones, but those of Pt's alloys with Cr or Fe (CrPt₃, FePt, FePt₃ and Fe₃Pt) lay about as far below. r²SCAN puts grey tin, the reference for Sn, about 0.1 eV per atom too far below white tin, the metal (against the real difference in Mehl et al., arXiv:2010.07168). So a metal's formation energy can be about 0.1 eV too high for each Sn atom, as our fit to measured intermetallics also finds, with a wide scatter. That changes its energy above the hull only where elemental Sn is a competing phase."], "structure": {"cell": {"a": 3.892, "b": 11.185, "c": 7}, "sites": [["Y", "4c", 0, 0.4537, 0.25], ["Co", "8f", 0, 0.149, 0.0573], ["Sn", "4c", 0, 0.7315, 0.25], ["C", "4a", 0, 0, 0]], "relaxed_in": "r²SCAN", "before_relaxation": {"source": "a calculated one, made by putting other elements into a structure from the Materials Project or the Crystallography Open Database and relaxing it with the learned potential PET-OMat", "space_group": "Cmcm", "cell": {"a": 3.899, "b": 11.386, "c": 7.009}, "sites": [["Y", "4c", 0, 0.4557, 0.25], ["Co", "8f", 0, 0.1477, 0.0575], ["Sn", "4c", 0, 0.7329, 0.25], ["C", "4a", 0, 0, 0]]}}, "values": {"formation_energy_eV_per_atom": -0.255, "energy_above_hull_meV_per_atom": 91, "cohesive_energy_eV_per_atom": 5.14, "band_gap_eV": 0.0, "states_at_fermi_level_per_eV_per_atom": 0.45, "unenhanced_sommerfeld_coefficient_mJ_per_K2_per_mol_of_atoms": 1.05, "density_g_per_cm3": 7.36, "volume_Å3_per_atom": 15.24, "magnetic_order": "none", "formation_energy_with_spin_orbit_eV_per_atom": -0.256, "band_gap_with_spin_orbit_eV": 0.0, "states_at_fermi_level_with_spin_orbit_per_eV_per_atom": 0.45, "dimensions_of_bonding": 3, "is_polar": false, "nearest_neighbours_Å": {"Co–C": 1.71, "Co–Sn": 2.53, "Y–C": 2.67}, "neighbours": {"Y": "4 C at 2.67 Å, 3 Sn (1 at 3.11 and 2 at 3.16 Å), 8 Co (4 at 3.12 and 4 at 3.22 Å) and 2 Y at 3.65 Å", "Co": "1 C at 1.71 Å, 3 Sn (1 at 2.53 and 2 at 2.54 Å), 1 Co at 2.70 Å and 4 Y (2 at 3.12 and 2 at 3.22 Å) [2 more Co at 3.09 Å]", "Sn": "6 Co (2 at 2.53 and 4 at 2.54 Å) and 3 Y (1 at 3.11 and 2 at 3.16 Å)", "C": "2 Co at 1.71 Å (180° apart) and 4 Y at 2.67 Å [CCo₂Y₄ octahedron, uneven bonds, angles 86 to 94°]"}, "shortest_distances_of_other_pairs_Å": {"Sn–Sn": 3.89}, "lowest_mixture_of_other_formulas": [{"formula": "YCoC2", "space_group": "Cc", "share_of_atoms": 0.4, "formation_energy_eV_per_atom": -0.387, "structure_is_by_analogy": true}, {"formula": "YSn2", "space_group": "Cmcm", "share_of_atoms": 0.3, "formation_energy_eV_per_atom": -0.639, "structure_is_from": "the Materials Project"}, {"formula": "Co", "share_of_atoms": 0.3}], "energy_above_that_mixture_meV_per_atom": 91}, "notes_on_the_results": {"notes": ["Through its 4 C, Y shares edges with 4 Y, and corners with 4 Y (Y–C–Y 180°). That count leaves out Co and Sn.", "The formation energy is relative to hcp Y (ferromagnetic in r²SCAN, unlike the real metal; the moments lower that metal by about 40 meV per Y atom), ferromagnetic fcc Co (lower in r²SCAN than its usual form), grey Sn and graphite.", "No lower state came from starting with parallel or opposed spins."]}, "run_times": {"relaxation_and_ground_state": ["r²SCAN single point, 9 runs (10 atoms): from 15 s (300 k-points, light settings) to 62 s (240 k-points, spin-polarised, light settings) on 4 vCPUs (Intel Xeon), summing to 4.7 min.", "r²SCAN single point, 3 runs (spin-polarised, light settings): from 8 s (20 atoms, 120 k-points) to 25 s (20 atoms, 150 k-points) on 16 vCPUs, summing to 43 s.", "r²SCAN relaxation (10 atoms, 240 k-points, 6 steps): 11 s on 16 vCPUs (Intel Xeon).", "r²SCAN single point with band energies (10 atoms, 300 k-points, bands at 244 k-points): 7 s on 16 vCPUs (AMD EPYC).", "r²SCAN single point with density of states (10 atoms, 144 k-points, 1,152-point k-mesh for the density of states): 6 s on 16 vCPUs (AMD EPYC).", "r²SCAN+SOC single point with density of states (10 atoms, 144 k-points, 1,152-point k-mesh for the density of states): 28 s on 16 vCPUs (Intel Xeon).", "Together these used 44 vCPU-minutes."]}}